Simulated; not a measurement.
{"formula": "Y8PTe4Se3", "space_group": "R-3m", "property": "orbital make-up of the electronic states", "method": {"name": "r²SCAN+rVV10, with Löwdin's projections of the states", "program": "our DFT code", "known_error": "In our tests on 61 crystals, our DFT code and VASP agreed within 0.05 eV on a centre and 1 point on a share nine times in ten, but another choice of orbitals often changes a share by 10 to 60% of itself, and typically moves a centre by 0.1 eV, or by 0.3 for an early metal's d and 0.7 for a metal's p."}, "notes": ["Our DFT code projects the states on free atoms' orbitals, made orthogonal by Löwdin's method, and our own script averages over energy, so counts and shares are approximate.", "A shell's centre is the mean energy of the middle 80% of its filled states, over all its element's atoms, and its marks are the means around their 10% and 90% points. Its count includes its share of the bonds, so a formally empty shell has one too.", "Energies are from the Fermi level, and states are counted down to −17 eV. A shell may have gaps between its marks, so its centre is a mean and needn't be a level. Weight in a distant band can pull a mark far out, and the centre too.", "Densities of states are of both spins, and are converged to about 5%, except beside narrow peaks and in dips. Those at the Fermi level are averaged over about 0.1 eV, so beside a steep edge they take in its tail.", "The rest of the states lies in shells that aren't named, such as most elements' outer s, or in no orbital, as between the atoms. Most metals' empty p shells aren't projected on, so their neighbours' counts and shares take in part of that weight.", "The d shell of Y is wide enough to take in part of the neighbours' states, so its weight in the filled states and at the Fermi level can be too high.", "These states are calculated without spin–orbit coupling, which would split Se 4p and Te 5p."], "structure": {"cell": {"a": 8.323, "c": 20.933}, "sites": [["Y", "6c", 0, 0, 0.2609], ["Y", "18h", 0.1595, 0.8405, 0.0708], ["P", "3a", 0, 0, 0], ["Te", "3b", 0, 0, 0.5], ["Te", "9d", 0.5, 0, 0.5], ["Se", "9e", 0.5, 0, 0]], "relaxed_in": "r²SCAN+rVV10", "starting_structure": "a calculated one from the Alexandria database"}, "values": {"filled_shells": {"Y 4d": {"electrons_per_atom": 2.2, "centre_eV": null, "lower_mark_eV": null, "upper_mark_eV": -0.4}, "P 3p": {"electrons_per_atom": 3.9, "centre_eV": -3.72, "lower_mark_eV": -4.8, "upper_mark_eV": -3.1}, "Te 5s": {"electrons_per_atom": 1.6, "centre_eV": -12.61, "lower_mark_eV": -13.0, "upper_mark_eV": -12.0}, "Te 5p": {"electrons_per_atom": 4.6, "centre_eV": -4.2, "lower_mark_eV": -5.7, "upper_mark_eV": -3.0}, "Se 4p": {"electrons_per_atom": 4.6, "centre_eV": -5.3, "lower_mark_eV": -6.2, "upper_mark_eV": -4.1}}, "states_at_the_fermi_level_per_eV_per_atom": 0.37, "mean_states_per_eV_per_atom_in_ranges_from_the_fermi_level": {"−1.5 to 0 eV": 0.28, "−0.3 to 0 eV": 0.37, "0 to 0.3 eV": 0.35, "0 to 1.5 eV": 0.61}, "shares_at_the_fermi_level_percent": {"Y 4d": 85, "Te 5p": 5, "Se 4p": 2, "P 3p": 1, "the rest": 7}, "states_at_the_fermi_level_per_eV_per_atom_of_its_element": {"Y 4d": 0.63, "P 3p": 0.04, "Te 5s": 0.004, "Te 5p": 0.08, "Se 4p": 0.043}}, "ground_state": {"method": "r²SCAN+rVV10", "program": "our DFT code", "energy_above_hull_meV_per_atom": 19, "magnetic_order": "none"}, "notes_on_the_results": {"notes": ["Part of Y 4d lies far down, among the s bands, which pull its lower mark down to −9.6 eV, and can pull its centre too, which comes out at −3.46 eV, so neither is given as a value.", "Within 1.5 eV of the Fermi level the density of states, per eV and atom and averaged over about 0.1 eV, is highest (0.94) at the upper end of that range. Within 1.5 eV of the Fermi level it is lowest (0.086) at the lower end of that range."]}, "run_times": {"this_property": ["Our DFT code, r²SCAN+rVV10 single point with density of states (16 atoms, 5×5×5 k-mesh, 10×10×10 k-mesh for the density of states): 61 s on 16 vCPUs (Intel Xeon)."]}}